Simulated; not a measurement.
{"formula": "RbBS2", "space_group": "R-3c", "property": "phonon spectrum", "method": {"name": "harmonic phonons by finite displacements in r²SCAN+rVV10", "program": "The DFT code for the forces and phonopy 4.13 for the interpolation, with our own scripts for the force constants and sums", "known_error": "In our tests of r²SCAN on insulators without moments, the highest optical frequency at Γ, without any longitudinal shift, was typically 1.3% from the measured one (91 crystals) and the entropy at 298 K 1.2% (62), with nine in ten within about 6 and 4%, but one soft polar mode was 30% too low."}, "notes": ["The force constants are from frozen waves at 4 distinct wavevectors, on a superlattice that is at least 17 Å across.", "The LO–TO splitting is from Born charges and ε∞ found by perturbation theory with r²SCAN.", "The sums over the modes are given whether or not the crystal survives to each temperature, and leave out anharmonicity and thermal expansion.", "An instability between the calculated wavevectors could be missed, as could a weak one to a uniform strain.", "The Debye temperature is that of a Debye spectrum with the same mean frequency, and can lie far from the usual one, which rests on the sound waves.", "The dispersion's lines are in the reciprocal axes of the conventional cell, and run from Γ up to the wave that doubles the primitive cell. A point with * is interpolated, which is least sure for the lowest branches, and can make a real mode imaginary. At ζ = 0 the longitudinal modes have their shift for that direction.", "Wavevectors q are in the reciprocal axes of the conventional cell. After ≡ comes the shortest equivalent one.", "The remaining notes are on the crystal's structure and ground state.", "The gap in r²SCAN+rVV10 is typically 20 to 30% too narrow, by our tests."], "caution": "Some of these results are doubtful; see the notes after them.", "structure": {"cell": {"a": 15.908, "c": 8.702}, "sites": [["Rb", "18e", 0.4472, 0, 0.25], ["B", "18e", 0.1132, 0, 0.25], ["S", "18e", 0.2246, 0, 0.25], ["S", "18e", 0.8828, 0, 0.25]], "relaxed_in": "r²SCAN+rVV10", "starting_structure": "a measured one from the Crystallography Open Database"}, "values": {"has_imaginary_modes": null, "highest_frequency_cm-1": 947, "optical_frequencies_at_gamma_cm-1": [21, 31, 43, 43, 52, 55, 55, 56, 56, 60, 60, 64, 64, 70, 71, 71, 71, 71, 84, 100, 100, 107, 116, 116, 116, 116, 116, 125, 125, 125, 125, 126, 131, 196, 196, 198, 198, 245, 245, 245, 245, 279, 280, 313, 313, 391, 396, 428, 428, 430, 430, 431, 431, 479, 479, 479, 479, 784, 785, 880, 880, 885, 885, 895, 895, 901, 901, 941, 947], "frequencies_at_zone_boundary_cm-1": {"q = (0, 1/2, 1) ≡ (1/2, 1/2, 0)": [15, 26, 30, 31, 37, 38, 39, 44, 49, 58, 61, 62, 65, 67, 67, 67, 69, 73, 75, 75, 92, 96, 98, 98, 102, 102, 110, 111, 114, 118, 122, 124, 125, 126, 134, 134, 194, 196, 198, 199, 245, 245, 246, 246, 280, 280, 312, 313, 392, 397, 427, 428, 428, 430, 432, 432, 478, 478, 479, 479, 784, 785, 878, 883, 890, 895, 896, 899, 907, 919, 938, 942], "q = (1/2, 0, 1/2)": [26, 26, 33, 33, 40, 40, 44, 44, 45, 45, 58, 58, 60, 60, 63, 63, 66, 66, 79, 79, 88, 88, 97, 97, 108, 108, 114, 114, 114, 114, 124, 124, 127, 127, 137, 137, 195, 195, 199, 199, 245, 245, 245, 245, 280, 280, 312, 312, 395, 395, 428, 428, 430, 430, 432, 432, 478, 478, 479, 479, 784, 784, 881, 881, 896, 896, 897, 897, 899, 899, 940, 940], "q = (0, 0, 3/2) ≡ (0, 1, 1/2)": [27, 27, 27, 27, 38, 38, 44, 44, 52, 52, 52, 52, 65, 65, 75, 75, 75, 75, 91, 91, 91, 91, 99, 99, 99, 99, 100, 100, 119, 119, 123, 123, 123, 123, 137, 137, 196, 196, 196, 196, 246, 246, 246, 246, 281, 281, 312, 312, 395, 395, 428, 428, 428, 428, 432, 432, 478, 478, 478, 478, 785, 785, 892, 892, 892, 892, 899, 899, 899, 899, 936, 936]}, "dispersion_cm-1": {"(ζ, 0, 0)": {"ζ = 0": [0, 0, 0, 21, 31, 43, 43, 52, 55, 55, 56, 58, 60, 60, 64, 64, 70, 71, 71, 71, 74, 84, 100, 100, 107, 116, 116, 116, 116, 123, 125, 125, 125, 126, 131, 135, 196, 198, 198, 198, 245, 245, 245, 246, 279, 280, 313, 313, 391, 396, 428, 428, 430, 430, 431, 431, 479, 479, 479, 479, 784, 785, 880, 885, 885, 895, 895, 897, 901, 928, 941, 947], "ζ = 3/4*": [20, 24, 27, 30, 39, 40, 42, 42, 51, 60, 60, 61, 66, 66, 68, 68, 70, 71, 75, 78, 86, 86, 99, 101, 105, 108, 110, 111, 114, 117, 122, 123, 125, 126, 134, 134, 194, 195, 199, 199, 244, 245, 246, 246, 280, 281, 312, 312, 392, 397, 427, 428, 429, 430, 432, 432, 478, 479, 479, 479, 784, 785, 881, 883, 889, 893, 897, 899, 907, 920, 936, 942], "ζ = 3/2": [15, 26, 30, 31, 37, 38, 39, 44, 49, 58, 61, 62, 65, 67, 67, 67, 69, 73, 75, 75, 92, 96, 98, 98, 102, 102, 110, 111, 114, 118, 122, 124, 125, 126, 134, 134, 194, 196, 198, 199, 245, 245, 246, 246, 280, 280, 312, 313, 392, 397, 427, 428, 428, 430, 432, 432, 478, 478, 479, 479, 784, 785, 878, 883, 890, 895, 896, 899, 907, 919, 938, 942]}, "(ζ, ζ, 0)": {"ζ = 0": [0, 0, 0, 21, 31, 43, 43, 52, 55, 55, 56, 58, 60, 60, 64, 64, 70, 71, 71, 71, 74, 84, 100, 100, 107, 116, 116, 116, 116, 123, 125, 125, 125, 126, 131, 135, 196, 198, 198, 198, 245, 245, 245, 246, 279, 280, 313, 313, 391, 396, 428, 428, 430, 430, 431, 431, 479, 479, 479, 479, 784, 785, 880, 885, 885, 895, 895, 897, 901, 928, 941, 947], "ζ = 1/3*": [12, 24, 25, 30, 37, 38, 43, 47, 49, 57, 59, 61, 64, 64, 67, 68, 68, 71, 73, 76, 84, 87, 99, 99, 108, 111, 112, 114, 114, 117, 123, 125, 125, 126, 132, 134, 194, 197, 198, 199, 245, 246, 246, 246, 280, 280, 312, 313, 392, 397, 427, 428, 429, 430, 432, 432, 478, 478, 479, 479, 784, 785, 880, 882, 889, 895, 896, 900, 901, 923, 941, 942], "ζ = 1/2": [15, 26, 30, 31, 37, 38, 39, 44, 49, 58, 61, 62, 65, 67, 67, 67, 69, 73, 75, 75, 92, 96, 98, 98, 102, 102, 110, 111, 114, 118, 122, 124, 125, 126, 134, 134, 194, 196, 198, 199, 245, 245, 246, 246, 280, 280, 312, 313, 392, 397, 427, 428, 428, 430, 432, 432, 478, 478, 479, 479, 784, 785, 878, 883, 890, 895, 896, 899, 907, 919, 938, 942]}, "(0, 0, ζ)": {"ζ = 0": [0, 0, 0, 21, 35, 43, 43, 52, 55, 55, 56, 56, 60, 60, 64, 64, 70, 71, 71, 71, 71, 84, 100, 102, 108, 116, 116, 116, 116, 116, 125, 125, 125, 125, 126, 154, 196, 196, 198, 198, 245, 245, 245, 245, 279, 280, 313, 313, 392, 396, 428, 428, 430, 430, 431, 431, 479, 479, 479, 479, 784, 785, 880, 880, 885, 885, 895, 895, 901, 901, 941, 947], "ζ = 3/4*": [30, 30, 34, 34, 40, 40, 40, 42, 51, 55, 55, 57, 57, 64, 67, 67, 72, 76, 78, 78, 80, 80, 101, 102, 109, 109, 110, 110, 114, 114, 123, 123, 129, 129, 132, 137, 194, 194, 200, 200, 243, 243, 246, 246, 280, 281, 312, 312, 393, 396, 428, 428, 430, 430, 431, 432, 478, 478, 479, 479, 784, 785, 880, 880, 892, 892, 897, 897, 909, 909, 936, 942], "ζ = 3/2": [27, 27, 27, 27, 38, 38, 44, 44, 52, 52, 52, 52, 65, 65, 75, 75, 75, 75, 91, 91, 91, 91, 99, 99, 99, 99, 100, 100, 119, 119, 123, 123, 123, 123, 137, 137, 196, 196, 196, 196, 246, 246, 246, 246, 281, 281, 312, 312, 395, 395, 428, 428, 428, 428, 432, 432, 478, 478, 478, 478, 785, 785, 892, 892, 892, 892, 899, 899, 899, 899, 936, 936]}}, "density_of_states": {"bin_width_cm-1": 50, "percent_of_modes": [12, 21, 17, 6, 6, 3, 3, 3, 8, 6, 0, 0, 0, 0, 0, 3, 0, 9, 5]}, "mean_frequency_cm-1": 301, "mean_frequency_by_element_cm-1": {"Rb": 73, "B": 641, "S": 245}, "debye_temperature_of_the_mean_frequency_K": 578, "widest_gap_cm-1": 305, "branch_groups": [{"branches": 36, "range_cm-1": [0, 154], "kinetic_energy_percent": {"Rb": 50, "S": 47}}, {"branches": 4, "range_cm-1": [194, 200], "kinetic_energy_percent": {"S": 96}}, {"branches": 4, "range_cm-1": [243, 247], "kinetic_energy_percent": {"S": 85, "B": 14}}, {"branches": 2, "range_cm-1": [279, 281], "kinetic_energy_percent": {"S": 84, "B": 16}}, {"branches": 2, "range_cm-1": [311, 314], "kinetic_energy_percent": {"S": 86, "B": 14}}, {"branches": 2, "range_cm-1": [391, 397], "kinetic_energy_percent": {"B": 83, "S": 17}}, {"branches": 6, "range_cm-1": [427, 432], "kinetic_energy_percent": {"B": 62, "S": 38}}, {"branches": 4, "range_cm-1": [478, 479], "kinetic_energy_percent": {"S": 99}}, {"branches": 2, "range_cm-1": [784, 785], "kinetic_energy_percent": {"B": 76, "S": 24}}, {"branches": 10, "range_cm-1": [878, 947], "kinetic_energy_percent": {"B": 84, "S": 16}}], "zero_point_energy_meV_per_atom": 56.0, "vibrational_free_energy_meV_per_atom": {"50 K": 55, "100 K": 49, "200 K": 29, "298 K": 1, "600 K": -125, "1000 K": -347}, "vibrational_entropy_J_per_K_mol_atoms": {"50 K": 6.3, "100 K": 13.8, "200 K": 24.4, "298 K": 31.8, "600 K": 47.0, "1000 K": 59.2}, "isochoric_heat_capacity_J_per_K_mol_atoms": {"50 K": 8.4, "100 K": 13.0, "200 K": 17.5, "298 K": 20.0, "600 K": 23.1, "1000 K": 24.2}, "isochoric_specific_heat_at_298_K_J_per_g_K": 0.498, "mean_on_site_force_constant_N_per_m": {"Rb": 32, "B": 314, "S": 197}, "rms_displacement_along_one_axis_at_298_K_Å": null, "rms_displacement_along_one_axis_at_0_K_Å": null, "rms_displacement_by_axis_at_298_K_Å": null}, "ground_state": {"method": "r²SCAN+rVV10", "program": "dft", "energy_above_hull_meV_per_atom": 0, "magnetic_order": "none"}, "notes_on_the_results": {"notes": ["The optical frequencies at Γ are without the shift of the longitudinal modes, which takes none above the highest.", "The zone's boundary is listed only where a wave doubles the cell. The softest mode there has 56% of its kinetic energy on S and 40% on Rb. S moves furthest.", "A mode at Γ or on the zone's boundary is too soft, beside the calculation's noise, to be sure of its frequency or that it's real, so the displacements are unsettled and may be far off, and the sums at 50 to 200 K are less sure than the rest."]}, "run_times": {"this_property": ["r²SCAN+rVV10 single point (24 atoms, 32 k-points): 24 s on 4 vCPUs (AMD EPYC).", "r²SCAN+rVV10 single point, 60 runs: from 11 s (24 atoms, 32 k-points) to 32 s (48 atoms, 16 k-points) on 16 vCPUs, summing to 21 min.", "r²SCAN DFPT permittivity and Born charges with their ground state (24 atoms, 3×3×3 k-mesh, further k-points of its own for the field's response): 43 s on 16 vCPUs (Intel Xeon).", "phonopy, phonon spectrum and thermal properties from given force constants (24 atoms): 11 s on 4 vCPUs (Intel Xeon).", "phonopy, phonon density of states from given force constants (24 atoms): 4 s on 4 vCPUs (Intel Xeon).", "phonopy, phonon dispersion from given force constants (24 atoms): 2 s on 4 vCPUs (Intel Xeon).", "Together these used 5.8 vCPU-hours."]}}